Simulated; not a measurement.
{"formula": "La2Ti3O9", "space_group": "P-1", "property": "relaxed structure and formation energy", "method": {"name": "r²SCAN", "program": "dft", "known_error": "On oxides and halides in our tests, it missed measured formation enthalpies by 0.07 eV per atom and volumes by 1% on average. Its competing phases and elements may have used any of our builds. Put on one zero, their energies agreed within 0.13 meV per atom in nine of ten, but about one magnetic run in fifty ended in another state."}, "notes": ["The hull is built from a list of measured and predicted phases of these elements, in the same method. Most of those were relaxed by a learned potential and then loosely by DFT, which in a few left the potential's cell as it was.", "In our tests the cohesive energies of 22 transition metals missed by 0.4 eV per atom on average, and a compound carries its elements' errors in proportion.", "A label such as La1 counts that element's sites, in the structure's order.", "The formation energy is relative to double hcp La, ω-Ti (lower in r²SCAN than its usual form) and O₂ molecules.", "In a wide-gap oxide of Ti, V, Nb, Ta, Mo or W, the gap in r²SCAN is typically 0 to 15% below the measured edge of absorption, by our tests."], "structure": {"cell": {"a": 5.839, "b": 7.977, "c": 8.857, "alpha": 108.43, "beta": 107.51, "gamma": 90.93}, "sites": [["La", "2i", 0.1205, 0.1925, 0.2148], ["La", "2i", 0.1936, 0.8172, 0.4193], ["Ti", "2i", 0.2378, 0.5217, 0.0058], ["Ti", "2i", 0.3432, 0.4946, 0.6567], ["Ti", "2i", 0.4239, 0.078, 0.8504], ["O", "2i", -0.0051, 0.3297, 0.9444], ["O", "2i", 0.119, 0.0054, 0.6908], ["O", "2i", 0.1448, 0.3072, 0.4989], ["O", "2i", 0.1576, 0.5658, 0.7954], ["O", "2i", 0.2861, 0.996, 0.0019], ["O", "2i", 0.3454, 0.5406, 0.2394], ["O", "2i", 0.4218, 0.9757, 0.3115], ["O", "2i", 0.4223, 0.6769, 0.6015], ["O", "2i", 0.4448, 0.3242, 0.9322]], "relaxed_in": "r²SCAN", "before_relaxation": {"source": "a calculated one from the Alexandria database", "space_group": "P-1", "cell": {"a": 5.844, "b": 8.104, "c": 8.911, "alpha": 108.39, "beta": 107.7, "gamma": 90.3}, "sites": [["La", "2i", 0.1165, 0.1879, 0.2161], ["La", "2i", 0.2034, 0.8212, 0.427], ["Ti", "2i", 0.2386, 0.5258, 0.0072], ["Ti", "2i", 0.3397, 0.4939, 0.6523], ["Ti", "2i", 0.4235, 0.0804, 0.8526], ["O", "2i", 0.002, 0.332, 0.9504], ["O", "2i", 0.116, 0.0069, 0.6904], ["O", "2i", 0.1299, 0.3121, 0.4956], ["O", "2i", 0.1613, 0.5702, 0.7961], ["O", "2i", 0.2842, 0.9959, 0.0017], ["O", "2i", 0.3561, 0.558, 0.2446], ["O", "2i", 0.4235, 0.9773, 0.3131], ["O", "2i", 0.4341, 0.676, 0.6025], ["O", "2i", 0.4444, 0.3227, 0.9356]]}}, "values": {"formation_energy_eV_per_atom": -3.53, "energy_above_hull_meV_per_atom": 46, "cohesive_energy_eV_per_atom": 6.92, "band_gap_eV": 3.07, "gap_is_direct": false, "least_direct_gap_eV": 3.09, "density_g_per_cm3": 5.07, "volume_Å3_per_atom": 13.23, "magnetic_order": "none", "dimensions_of_bonding": 3, "is_polar": false, "nearest_neighbours_Å": {"Ti–O": 1.77, "La–O": 2.35}, "neighbours": {"La1": "9 O at 2.35 to 2.97 Å", "La2": "8 O at 2.35 to 2.90 Å [1 more O at 3.31 Å]", "Ti1": "6 O at 1.88 to 2.06 Å [TiO₆ octahedron, angles 81 to 109°]", "Ti2": "4 O at 1.77 to 1.85 Å [TiO₄ tetrahedron, angles 97 to 119°]", "Ti3": "5 O at 1.85 to 2.03 Å [TiO₅ square pyramid]", "O1": "2 Ti at 1.88 and 1.90 Å (94° apart) and 2 La at 2.85 and 2.90 Å", "O2 and O7": "1 Ti at 1.85 to 1.86 Å and 3 La at 2.40 to 2.76 Å", "O3": "1 Ti at 1.78 Å and 2 La at 2.35 and 2.58 Å", "O4": "2 Ti at 1.84 and 1.93 Å (121° apart) and 1 La at 2.55 Å", "O5": "2 Ti at 2.02 and 2.03 Å (103° apart) and 2 La at 2.49 and 2.63 Å", "O6": "2 Ti at 1.85 and 1.93 Å (121° apart) and 2 La at 2.62 and 2.97 Å", "O8": "1 Ti at 1.77 Å and 2 La at 2.35 and 2.66 Å", "O9": "3 Ti (1 at 1.85, 1 at 2.03 and 1 at 2.06 Å)"}, "shortest_distances_of_other_pairs_Å": {"Ti–Ti": 2.76, "La–Ti": 3.52, "La–La": 3.89}, "lowest_mixture_of_other_formulas": [{"formula": "La2Ti4O11", "space_group": "C2/c", "share_of_atoms": 0.607, "formation_energy_eV_per_atom": -3.536, "structure_is_by_analogy": true}, {"formula": "La2Ti2O7", "space_group": "P2_1", "share_of_atoms": 0.393, "formation_energy_eV_per_atom": -3.639, "structure_is_from": "the Materials Project"}], "energy_above_that_mixture_meV_per_atom": 46}, "notes_on_the_results": {"notes": ["DFT reaches this structure both by itself and after a learned potential has taken the relaxation's first steps. No distortion of lower symmetry was looked for, except any that an order of spins or orbitals brings, so the crystal may be unstable against one.", "Through its 9 O, La1 shares edges with 4 La and 5 Ti, and corners with 2 La and 4 Ti. Through its 8 O, La2 shares edges with 5 La and 2 Ti, and corners with 2 La and 6 Ti. Through its 6 O, Ti1 shares edges with 3 La and 2 Ti, and corners with 1 La and 4 Ti (Ti–O–Ti 121 to 140°). Through its 4 O, Ti2 shares an edge with 1 La, and corners with 5 La and 2 Ti (Ti–O–Ti 121°). Through its 5 O, Ti3 shares edges with 3 La and 1 Ti, and corners with 4 La and 2 Ti (Ti–O–Ti 121 to 140°).", "Another structure of this formula, one from the Materials Project in space group C2, lies 16 meV per atom below the crystal. That structure has a formation energy of −3.546 eV per atom and 12.5 Å³ per atom, and is listed with 28 atoms in its primitive cell. On its own mesh of k-points, that structure's gap is 2.5 eV in r²SCAN.", "No moments survive from a start with parallel spins.", "The band gap is indirect, from the zone-boundary point k = (0, 0, 0.5) to the zone-boundary point k = (0, 0.5, −0.5). The least direct gap lies at the zone-boundary point k = (0, 0.5, −0.5). Here k is in the reciprocal axes of the conventional cell."]}, "run_times": {"relaxation_and_ground_state": ["The learned potential PET-MAD, first guess at the structure, which DFT may not use (28 atoms): 20 s on 4 vCPUs (AMD EPYC).", "r²SCAN single point, 3 runs (28 atoms): from 16 s (36 k-points, spin-polarised) to 23 s (112 k-points) on 16 vCPUs (AMD EPYC), summing to 56 s.", "r²SCAN relaxation, 2 runs (28 atoms, 7 steps): 12 s (16 k-points) and 21 s (36 k-points) on 16 vCPUs (AMD EPYC).", "r²SCAN single point with band energies, 3 runs (28 atoms, 36 k-points): from 10 s (bands at 15 k-points) to 32 s (bands at 144 k-points) on 16 vCPUs (AMD EPYC), summing to 57 s.", "Together these used 40 vCPU-minutes."]}}